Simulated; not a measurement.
{"formula": "AlVMoO6", "space_group": "P4_2nm", "property": "band gap and magnetic moments under pressure", "method": {"name": "r²SCAN+U (U = 1 eV on V and 2.7 eV on Mo), from cells of slightly less and more volume with the shape and atoms relaxed, at 0 K", "program": "dft", "known_error": "In our tests of r²SCAN on nine mostly stiff crystals without moments, the gap's dE/d ln V was on average 1.0 eV from the measured one and its dE/dP 7 meV per GPa, though a soft crystal's error per GPa can be many times that, and those tests say nothing of a magnet's slopes."}, "notes": ["The remaining notes are on the crystal's structure and ground state.", "The gap in r²SCAN+U may be too narrow, but a U on Mo or W can also open a gap in a crystal that is really a metal.", "r²SCAN+U can choose the wrong magnetic order, or give one to a crystal that really has none.", "A U can give moments to a compound with one d electron that really has none, as it does the metal SrVO₃, and VO₂, whose ions really pair."], "caution": "Some of these results are doubtful; see the notes after them.", "structure": {"cell": {"a": 4.471, "c": 8.946}, "sites": [["Al", "2a", 0, 0, 0], ["V", "2a", 0, 0, 0.3374], ["Mo", "2a", 0, 0, 0.6648], ["O", "4c", 0.1976, 0.1976, 0.1626], ["O", "4c", 0.2016, 0.2016, 0.8382], ["O", "4c", 0.2036, 0.2036, 0.4971]], "relaxed_in": "r²SCAN+U (U = 1 eV on V and 2.7 eV on Mo)", "starting_structure": "a calculated one from the Alexandria database"}, "values": {"gap_slope_with_pressure_meV_per_GPa": -3.4, "gap_slope_with_log_volume_eV": 0.85, "least_direct_gap_slope_with_log_volume_eV": 0.88, "log_moment_slope_with_log_volume": 0.59, "hydrostatic_bulk_modulus_GPa": 251}, "ground_state": {"method": "r²SCAN+U", "program": "dft", "energy_above_hull_meV_per_atom": 21, "band_gap_eV": 1.29, "magnetic_order": "antiferromagnetic"}, "notes_on_the_results": {"notes": ["With 2% less and more volume (steps of 0.02 in ln V), and the shape and atoms relaxed, in the same magnetic order, the pressure changes by +5.24 and −4.80 GPa, which is a bulk modulus of 251 GPa. Each 1% of volume changes a by 0.34% and c by 0.31%.", "The r²SCAN+U gap changes by −18 meV when squeezed and by +17 meV when stretched, so dE/d ln V is 0.85 eV and dE/dP is −3.4 meV per GPa.", "The least direct gap changes by −18 meV when squeezed and by +17 meV when stretched, so its dE/d ln V is 0.88 eV and its dE/dP is −3.5 meV per GPa.", "The integral of the spin density's size, which is 0.25 μB per atom, changes by −1.16% when squeezed and by +1.20% when stretched, so d ln m/d ln V is 0.59.", "A slope of under 1 eV in the volume is within the method's error, so even its sign is unsure."]}, "run_times": {"this_property": ["r²SCAN+U relaxation in a fixed cell, 5 runs (18 atoms, 216 k-points, spin-polarised): from 17 s (1 step) to 69 s (6 steps) on 16 vCPUs (AMD EPYC), summing to 3.5 min.", "r²SCAN+U single point with band energies, 3 runs (18 atoms, 216 k-points, bands at 46 k-points, spin-polarised): 17 to 20 s each on 16 vCPUs (AMD EPYC), summing to 57 s.", "Together these used 72 vCPU-minutes."]}}